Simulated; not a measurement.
{"formula": "Sr2Cu2NpS5", "space_group": "C2/m", "property": "magnetic ordering temperature, exchange couplings and magnons", "method": {"name": "r²SCAN fit to collinear orders' energies, with a classical Monte Carlo", "program": "The DFT code and UppASD 6.0.2", "known_error": "Our tests had too few crystals with such spins to give its error."}, "notes": ["These values belong to the calculated collinear order, which may well not be the real one, and another order would have others.", "The couplings are from the energies of collinear orders, with the relaxed crystal held. 14 runs were made, in cells of up to 40 atoms. The k-meshes have 24 to 60 points.", "The Curie–Weiss temperature is much rougher than an ordering temperature, and can have the wrong sign where couplings compete.", "With the same couplings, quantum spins S would have mean-field and Curie–Weiss temperatures (S + 1)/S times as large as these classical ones.", "The remaining notes are on the crystal's structure and ground state.", "A partly filled 5f shell has several states in r²SCAN, and a calculation can end in one that is up to 0.1 eV per atom above the lowest, with another gap and another ranking of the magnetic orders.", "The ground state's moments on neptunium are the spins alone, without the orbital moments that spin–orbit coupling brings. The real moments on neptunium, and their order, may be quite different, or they may vanish.", "r²SCAN puts the filled 5f levels of neptunium too high and the empty ones too low, so the real gap may be much wider than r²SCAN's.", "r²SCAN can choose the wrong magnetic order, or give one to a crystal that really has none."], "caution": "Some of these results are doubtful; see the notes after them.", "values": {"neel_temperature_K": null}, "structure": {"cell": {"a": 13.056, "b": 3.983, "c": 9.298, "beta": 116.16}, "sites": [["Sr", "4i", 0.172, 0, 0.6991], ["Cu", "4i", 0.4406, 0, 0.6993], ["Np", "2a", 0, 0, 0], ["S", "2d", 0, 0.5, 0.5], ["S", "4i", 0.1549, 0, 0.3072], ["S", "4i", 0.3848, 0, 0.0707]], "relaxed_in": "r²SCAN", "starting_structure": "a calculated one, made by putting other elements into a structure from the Materials Project or the Crystallography Open Database and relaxing it with the learned potential PET-OMat"}, "ground_state": {"method": "r²SCAN", "program": "dft", "energy_above_hull_meV_per_atom": 0, "magnetic_order": "antiferromagnetic", "kind_of_order_is_decided_in_this_method": false}, "notes_on_the_results": {"notes": ["The fit is too poor for any of the figures below to be given as a value. Such a misfit comes from couplings of more than two spins, from orbitals that are filled differently in different orders, or from longer couplings than could be fitted.", "They are fitted to E = −Σ J e·e over pairs of unit vectors, so a positive J favours parallel spins. There are 4 couplings, out to 8.9 Å, which take in those of longer bonds. Of the couplings, 3 are too small to tell from none, and taken as none. The fit misses the energies by 0.24 meV per spin, where those energies span 0.69 meV per spin. The spins are Np 3.0 μB, by the orders' net moments. Spin–orbit coupling is left out, and the functional describes the f moments of Np badly, so what follows may be far from the truth.", "The chief couplings in meV, each with the first atom's number of such neighbours: Np–Np +0.04 (4 at 8.92 Å).", "All of one atom's couplings add up to: Np +0.15 meV.", "In the model this order is stable against every small turn, so no spiral, canting or other order lies lower.", "In a classical Monte Carlo (UppASD) it orders at 0.25 K, against 0.56 K in mean field. In one direction its order has next to no stiffness, since its layers or chains are hardly coupled or since couplings cancel, and a lone layer or chain of such spins never quite orders. So the Monte Carlo's figure is only an estimate: the temperature at which the order spreads across the finite sample that was simulated, or across one of its layers. Whether and where the real crystal orders would depend on its anisotropy and on quantum fluctuations, which are left out. The Curie–Weiss temperature is +0.56 K for these classical spins.", "Magnons, by UppASD's linear spin-wave theory without anisotropy: their band is 0.19 meV wide, and the long waves depend too much on distant couplings to be settled.", "The remaining notes are on the crystal's structure and ground state.", "The magnetic order is undecided, since the lowest states are too close to rank with confidence.", "The gap depends on the order: in r²SCAN and on the same k-points, another state, with a net moment of 3.0 μB per formula unit, has a gap that is 0.08 eV narrower."]}, "run_times": {"this_property": ["r²SCAN single point, 14 runs (spin-polarised): from 33 s (20 atoms, 60 k-points) to 9.5 min (40 atoms, 36 k-points) on 16 vCPUs, summing to 38 min.", "UppASD, classical Heisenberg Monte Carlo temperature scan with the model's ground state and spin waves (2 spins and 4 couplings per cell, supercells of some thousands of spins): 24 s on 16 vCPUs (Intel Xeon).", "Together these used 10 vCPU-hours."]}}